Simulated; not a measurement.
{"fragment": "HCO", "formula": "CHO", "face": "Pt(111)", "about": "Part of a network of reactions for the thermal atomic layer deposition of Pt on itself. The slab was cut from the crystal at rev-vdW-DF2's lattice (a = 3.954 Å), and is 6.8 Å thick, with its lowest 50% of atoms held. In rev-vdW-DF2's tests of this slab with Cl, CO and an adatom, a finer k-mesh than the energies' moved an energy of adsorption by up to 0.02 eV (1.5%), a wider cell (where the site was the same) by 0.03 eV (1.7%), and more held layers by 0.04 eV (2.7%), where the percentages are of those energies' mean size.", "method": "Plane-wave PAW DFT. rev-vdW-DF2 made the structures and vibrations, from starts that learned potentials proposed, and r²SCAN+rVV10, optB88-vdW and RPBE are single points on those structures. optB88-vdW is close kin to rev-vdW-DF2, so their agreement shows little, and RPBE has no dispersion, so it binds large fragments too weakly. A star marks what is adsorbed. Each fragment is alone in its cell on a clean face, where a film that grows is crowded and rough. Energies are electronic, with no zero-point energy unless they say so. The slab is Pt76, with its lowest 38 atoms held, in a cell of 1.29 nm² by 22.5 Å, with a dipole correction. Its k-mesh is 2×2 shifted for structures and 3×3 shifted for energies, which are extrapolated from a Gaussian smearing of 0.2 eV. Each energy had a search for lower electronic states. rev-vdW-DF2's also tested for a magnet, and the other methods have spin only where it found one. Free molecules and solids were relaxed in rev-vdW-DF2 too, in cells and meshes of their own, and each method has one cutoff for them and the slab. Atoms count as bonded within 1.22 times the sum of their covalent radii plus 0.1 Å, and hollows of different stacking aren't told apart. Wavenumbers are with the slab held still, so by the reduced mass the stretch of a bond to one of its atoms is too low, by up to about half where that atom is much the lighter.", "search": "The learned potential PET-MAD relaxed 40 starts, which were made by docking it at random sites. It then tried 16 changes to the lowest. Another learned potential relaxed 96 more starts. DFT relaxed 4 of the proposed structures.", "known_errors": ["Against 9 binding energies of H, O and small molecules on Ru, Rh and Ir, derived from measurements, the mean absolute error was 0.33 eV (29% of the mean size) in rev-vdW-DF2, 0.49 (43%) in r²SCAN+rVV10, 0.33 (29%) in optB88-vdW and 0.29 (25%) in RPBE. In rev-vdW-DF2, all of them were too strong. RPBE's error is mostly that of NH₃ and two alkanes, which it binds too weakly or not at all. In rev-vdW-DF2, 7 differences between them of over 0.2 eV (0.61 on average) were 25% off, and 100% had the right sign. So rev-vdW-DF2 missed our pass mark (0.2 eV and 25%, with differences under 50% off and 85% right in sign). Trends between faces are barely tested. No measured case had a halogen, a precursor or a large ligand, or was on Mo or a compound.", "A random 75 early fragments were searched again, about three times as hard and from another seed. In rev-vdW-DF2 that found a state over 0.1 eV lower (3% of a mean formation energy) in 6 of them, by at most 0.8 eV. The larger ones among them had had about 50 to 65 starts on PET-MAD, where later ones have 112."], "first_starts_that_became_something_else_on_PET-MAD": {"CO* + H*": 10}, "formation_energy_eV": {"reaction": "CH4(g) + H2O(g) → HCO* + 2.5 H2(g)", "rev-vdW-DF2": 1.38, "r²SCAN+rVV10": 1.5, "optB88-vdW": 1.3, "RPBE": 1.85, "range": "0.55 eV, 36% of their mean size (0.20 eV without RPBE)", "signs": "agree"}, "in_rev-vdW-DF2": {"bonded": "C to 1 Pt", "bonds_to_the_slab_Å": {"C1–Pt(s)": [1.98]}, "own_bonds_Å": {"C1–H2": 1.12, "C1–O3": 1.2}, "bader_charge_e": 0.02, "bader_charges_e": {"C1": 0.94, "H2": 0.11, "O3": -1.03}, "work_function_eV": {"clean": 5.95, "with_it": 5.87}, "d_band_centre_of_the_bonded_atoms_when_clean_eV": -2.18, "largest_move_of_a_slab_atom_Å": 0.22, "wavenumbers_cm-1": "36 59 107 289 545 800 1152 1719 2801", "poses_and_their_eV_above_it_on_the_structures_mesh": [["C to 1 Pt", 0.0], ["C to 2 Pt; O to 1 Pt", 0.03], ["C to 1 Pt; O to 1 Pt", 0.04]], "structure_Å": "C1 0.00 0.00 2.20; H2 -0.85 -0.57 2.65; O3 0.83 0.56 2.86; Pt(s) -0.08 -0.05 0.22"}, "run_times": ["a search for a fragment's poses with the learned potential PET-MAD (79 atoms): 300 s on 16 vCPUs (Intel Xeon).", "relaxations with a learned potential, and not DFT (79 atoms): 14 s on one shared H100.", "rev-vdW-DF2 relaxation of a slab, 5 runs (76 to 79 atoms): 85 to 227 s each on 16 vCPUs (AMD EPYC, Intel Xeon).", "rev-vdW-DF2 single point on a slab, with a search for lower electronic states, 4 runs (76 to 79 atoms): 46 to 1,606 s each on 16 vCPUs (AMD EPYC, Intel Xeon).", "r²SCAN+rVV10 single point on a slab, with a search for lower electronic states, 2 runs (76 to 79 atoms): 202 to 208 s each on 16 vCPUs (AMD EPYC).", "optB88-vdW single point on a slab, with a search for lower electronic states, 2 runs (76 to 79 atoms): 71 to 153 s each on 16 vCPUs (AMD EPYC).", "RPBE single point on a slab, with a search for lower electronic states, 2 runs (76 to 79 atoms): 74 to 78 s each on 16 vCPUs (AMD EPYC, Intel Xeon).", "rev-vdW-DF2 force constants of an adsorbate by finite differences in the DFT code (79 atoms): 1,257 s on 16 vCPUs (Intel Xeon)."]}